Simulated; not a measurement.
{"formula": "NiPt3Ga", "space_group": "Cmcm", "property": "orbital make-up of the electronic states", "method": {"name": "r²SCAN, with Löwdin's projections of the states", "program": "our DFT code", "known_error": "In our tests on 61 crystals, our DFT code and VASP agreed within 0.05 eV on a centre and 1 point on a share nine times in ten, but another choice of orbitals often changes a share by 10 to 60% of itself, and typically moves a centre by 0.1 eV, or by 0.3 for an early metal's d and 0.7 for a metal's p."}, "notes": ["Our DFT code projects the states on free atoms' orbitals, made orthogonal by Löwdin's method, and our own script averages over energy, so counts and shares are approximate.", "A shell's centre is the mean energy of the middle 80% of its filled states, over all its element's atoms, and its marks are the means around their 10% and 90% points. Its count includes its share of the bonds, so a formally empty shell has one too.", "Energies are from the Fermi level, and states are counted down to −12 eV, or −17 for Ga 4s and Ga 4p. A shell may have gaps between its marks, so its centre is a mean and needn't be a level. Weight in a distant band can pull a mark far out, and the centre too.", "Densities of states are of both spins, and are converged to about 5%, except beside narrow peaks and in dips. Those at the Fermi level are averaged over about 0.1 eV, so beside a steep edge they take in its tail.", "The rest of the states lies in shells that aren't named, such as most elements' outer s, or in no orbital, as between the atoms. Most metals' empty p shells aren't projected on, so their neighbours' counts and shares take in part of that weight.", "These states are calculated without spin–orbit coupling, which would split Pt 5d.", "The remaining notes are on the crystal's structure and ground state.", "r²SCAN can give a metal moments that are too large, or that the real one lacks, and can choose the wrong order."], "values": {"filled_shells": {"Ni 3d": {"electrons_per_atom": 8.7, "centre_eV": -2.04, "lower_mark_eV": -4.4, "upper_mark_eV": -0.7}, "Pt 5d": {"electrons_per_atom": 9.0, "centre_eV": -3.62, "lower_mark_eV": -6.1, "upper_mark_eV": -1.2}, "Ga 4s": {"electrons_per_atom": 1.2, "centre_eV": -7.92, "lower_mark_eV": -10.1, "upper_mark_eV": -2.3}, "Ga 4p": {"electrons_per_atom": 2.3, "centre_eV": -4.93, "lower_mark_eV": -7.7, "upper_mark_eV": -1.5}}, "states_at_the_fermi_level_per_eV_per_atom": 0.57, "mean_states_per_eV_per_atom_in_ranges_from_the_fermi_level": {"−1.5 to 0 eV": 1.06, "−0.3 to 0 eV": 0.58, "0 to 0.3 eV": 0.64, "0 to 1.5 eV": 0.42}, "shares_at_the_fermi_level_percent": {"Pt 5d": 49, "Ni 3d": 36, "Ga 4p": 5, "Ga 4s": 2, "the rest": 8}, "states_at_the_fermi_level_per_eV_per_atom_of_its_element": {"Ni 3d": 1.02, "Pt 5d": 0.47, "Ga 4s": 0.052, "Ga 4p": 0.15}}, "structure": {"cell": {"a": 3.939, "b": 18.175, "c": 3.934}, "sites": [["Ni", "4c", 0, 0.1521, 0.25], ["Pt", "4c", 0, 0.558, 0.25], ["Pt", "4c", 0, 0.7495, 0.25], ["Pt", "4c", 0, 0.9438, 0.25], ["Ga", "4c", 0, 0.3491, 0.25]], "relaxed_in": "r²SCAN", "starting_structure": "a calculated one from the Alexandria database"}, "ground_state": {"method": "r²SCAN", "program": "our DFT code", "energy_above_hull_meV_per_atom": 5, "magnetic_order": "ferromagnetic"}, "notes_on_the_results": {"notes": ["Within 1.5 eV of the Fermi level the density of states, per eV and atom and averaged over about 0.1 eV, is highest (1.74) at −1.10 eV. Within 1.5 eV of the Fermi level it is lowest (0.28) at +1.15 eV."]}, "run_times": {"this_property": ["Our DFT code, r²SCAN single point with density of states (10 atoms, 9×9×9 k-mesh, 17×17×17 k-mesh for the density of states, spin-polarised): 2.3 min on 16 vCPUs (AMD EPYC)."]}}